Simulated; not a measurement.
{"film": "amorphous InGaZnO₄ (cooled at 3 K/ps)", "defect": "an oxygen vacancy", "method": "Plane-wave PAW DFT in VASP 6.6.1, with the potentials In_d, Ga_d_GW, Zn, O and H, at 450 eV, in a periodic amorphous cell of about 72 metal atoms, made self-consistent at the one k-point (¼, ¼, ¼). Each run begins with a rough one in PBEsol, which in a charged cell gives a BRMIX warning, as it starts from neutral atoms. Every run is a single point at a structure that r²SCAN relaxed in our DFT code, in a cell that a learned potential had quenched. A defect's structure is a minimum from a search about one site. It needn't be the lowest there, nor its charge the stable one. The cell has one defect for about 100 O, and a uniform background cancels any charge. Its O are matched to the perfect film's by the least movement, which also names any vacant site, and a distance from the defect is from the nearest of that site and its H. r²SCAN and LAK are meta-GGAs, and HSE06 is a screened hybrid. A quadrupole coupling, as NMR sees it, is C_Q = eQV_zz/h, where V_zz is the largest principal value in size of the electric field gradient at the nucleus, with the atoms at rest and no spin. η is that tensor's asymmetry, from 0 to 1, and near 1 the sign of C_Q means little. Q is 2.85783 for ²H, −25.58 for ¹⁷O, 772 for ¹¹⁵In, 107 for ⁷¹Ga and 122 for ⁶⁷Zn, in mb (Pyykkö, Mol. Phys. 116, 1328, 2018), the last good to 8%. The cores are frozen, so their polarisation is left out. The atoms described are any H, any hydroxyl's O, the nearest metal to any H on metal and, where electrons are trapped, the nearby metal or pair of metals whose spheres gain most s electrons in r²SCAN. Beside an H, those must also match the metals that hold the electrons in our DFT code. If that leaves no O or no metal, the most changed one is added, which is that within 4 Å whose 1s level the defect moves most, up or down. In, Ga and Zn count as bonded to O within 2.65, 2.35 and 2.5 Å, and to H within 2.45, 2.2 and 2.25, and H to O within 1.3.", "film's_making": "The film is modelled by 8 cubic, periodic and stoichiometric cells of 168 atoms, with no surface and no hydrogen of their own. A learned potential cooled each from a melt, at 3 K/ps from 1,900 to 700 K, at no pressure. r²SCAN relaxed the cells to zero pressure, though a cube keeps a shear stress of about 1 GPa, and aged them: it put a vacancy (neutral, and +2) or a proton at each O, or a hydride beside each metal atom, relaxed, undid that and relaxed again, and kept any form that was over 0.04 eV lower with no O–O or metal–metal bond. A wider search can still find lower ones. A sputtered or ALD film isn't made so, and its structure may differ.", "known_errors": "Against PySCF's r²SCAN with all electrons in 11 small molecules, the gradients at In, Ga and Zn were on average 10 to 12% too small with the usual potentials, and 2 to 4% with semicore ones, which free the next s and p shells. With either they were about 4% too small at O, and 3% too large at H. In four cells of amorphous InGaZnO₄, semicore potentials raised In's by 10%, Ga's by 9% and Zn's by 4%. No value here is corrected for that. In five defects' cells with the usual potentials, a cutoff of 600 eV or four k-points moved an element's in r²SCAN by under 1% on average. No larger cell was tried, and no second code has repeated a film.", "lab_check": "Against seven measured couplings of Zn, Ga and O in crystalline oxides and hydroxides, r²SCAN's median miss was 20%, which misses our bar of 15%, LAK's 20% and HSE06's 18%. r²SCAN's were 20 to 26% too small at three Ga, 43% at the one Zn, and up to 17% too large at three O. With semicore potentials, which we tried afterwards, its median miss was 18%. We found none at In or H, or in a film.", "series": "Quadrupole couplings: oxygen vacancies in amorphous InGaZnO₄ (cooled at 3 K/ps)", "cell": {"name": "cell 1, site 120", "atoms_with_no_defect": "In24 Ga24 Zn24 O96", "side_Å": 12.86, "film's_density_g/cm³": 5.88}, "charge": "+2", "metals_about_the_vacant_site_in_the_perfect_film": "InGaZn2", "atoms_within_4_Å_of_the_defect_or_described_below,_by_their_numbers_in_this_cell,_xyz_in_Å": "the vacant site: 0.00 0.00 0.00; Zn 59: -1.17 0.11 1.71; Zn 70: 0.34 1.50 -1.74; O 86: 1.17 -0.88 1.94; In 11: 2.14 0.66 1.04; O 135: -0.55 2.13 1.56; O 134: 1.63 2.20 -0.35; O 156: 1.33 0.03 -2.55; O 80: -1.50 2.01 -1.42; O 108: -2.00 -1.17 -1.76; O 107: -0.17 -2.92 0.29; Zn 66: -2.75 0.48 -1.07; O 165: -2.79 1.01 0.77; Ga 40: -1.01 -2.60 -1.36; Ga 28: -1.83 2.80 0.27; O 88: -1.90 -1.50 2.45; O 119: 0.64 -2.92 -2.12; O 117: 3.74 0.25 -0.18; O 150: -0.61 0.57 3.70; Ga 27: 1.58 -1.71 -3.07; In 14: 2.00 -2.83 1.72", "about_this_form": ["The film doesn't go back once this defect is undone, so its changes include a lasting rearrangement."], "nuclei": [{"nucleus": "¹⁷O of atom 86", "is": "the most changed O within 4 Å", "neighbours_(and_how_many_O_each_metal_has)": "Zn at 1.98 Å (4 O), In at 2.03 Å (4 O), In at 2.13 Å (6 O)", "from_the_defect_Å": 2.42, "in_the_perfect_film": "Zn at 1.89 Å (4 O), In at 2.04 Å (6 O), In at 2.04 Å (5 O)", "moved_from_there_Å": 0.59, "in_the_perfect_film_in_r²SCAN": {"C_Q_MHz": 5.73, "η": 0.32}, "C_Q_MHz": {"r²SCAN": -3.54, "LAK": -3.34, "HSE06": -3.77}, "η": {"r²SCAN": 0.92, "LAK": 0.89, "HSE06": 0.91}}, {"nucleus": "¹¹⁵In of atom 11", "is": "the most changed metal within 4 Å", "neighbours": "O at 2.01, 2.03, 2.05 and 2.14 Å; nearest metal Zn at 2.86 Å", "from_the_defect_Å": 2.47, "in_the_perfect_film": "O at 2.04, 2.09, 2.09, 2.18 and 2.21 Å; nearest metal Zn at 2.90 Å", "moved_from_there_Å": 0.26, "in_the_perfect_film_in_r²SCAN": {"C_Q_MHz": -195, "η": 0.76}, "C_Q_MHz": {"r²SCAN": 266, "LAK": 262, "HSE06": 279}, "η": {"r²SCAN": 0.53, "LAK": 0.53, "HSE06": 0.55}}], "other_atoms_within_4_Å": {"columns": "the atom (and its neighbours), its distance from the defect in Å, C_Q in MHz in the perfect film in r²SCAN, the same here in r²SCAN, LAK and HSE06, and η here in r²SCAN", "rows": ["Zn 59 (4 O) 2.07 -15.6 35.2 35.8 35.4 0.62", "Zn 70 (4 O, was 5 O) 2.32 -12.2 -20.6 -20.9 -21.5 0.78", "O 135 (Ga2Zn, was Ga3) 2.70 4.54 3.64 3.58 3.70 0.71", "O 134 (InGaZn2) 2.76 -2.41 -2.26 -2.16 -2.37 0.70", "O 156 (InGaZn) 2.87 4.70 4.82 4.47 5.05 0.84", "O 80 (InGaZn2) 2.88 -2.01 -1.91 -1.83 -2.03 0.93", "O 108 (InGaZn) 2.91 -3.87 5.61 5.16 5.85 0.42", "O 107 (In3Ga) 2.94 2.09 3.33 3.11 3.48 0.71", "Zn 66 (4 O) 2.99 -17.4 -19.0 -19.2 -19.9 0.12", "O 165 (InGaZn2) 3.07 -1.14 -1.54 -1.38 -1.73 0.40", "Ga 40 (4 O) 3.10 25.0 -21.3 -21.4 -22.1 0.58", "Ga 28 (5 O) 3.36 10.2 -6.2 -6.3 -6.6 0.64", "O 88 (In2Zn) 3.45 4.29 4.94 4.58 5.21 0.33", "O 119 (InGa2) 3.67 4.34 5.34 4.98 5.57 0.49", "O 117 (InZn2) 3.76 3.49 3.08 2.75 3.29 0.22", "O 150 (InGaZn2) 3.79 2.39 3.42 3.26 3.49 0.14", "Ga 27 (4 O) 3.85 -9.3 7.4 7.4 7.7 0.17", "In 14 (6 O) 3.87 211 213 212 224 0.18"]}, "run_times": ["r²SCAN ground state, with core levels and field gradients, in VASP, 2 runs (167 to 168 atoms): 471 to 1,156 s each on 16 vCPUs (Intel Xeon).", "LAK ground state, with core levels and field gradients, in VASP (167 atoms): 1,608 s on 16 vCPUs (Intel Xeon).", "HSE06 ground state, with core levels and field gradients, in VASP (167 atoms): 3,911 s on 16 vCPUs (AMD EPYC)."]}